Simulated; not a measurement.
{"formula": "Cu3SbS3", "space_group": "P2_12_12_1", "property": "electronic permittivity and Born charges", "method": {"name": "HSE06 perturbation theory, with the ions held, on the structure from r²SCAN", "program": "dft", "known_error": "In our tests of HSE06 on 19 crystals without moments, the electronic permittivity was typically 2% from the measured one, and at worst 35% too low."}, "notes": ["The indices and the reflectance, at normal incidence, hold well below the gap and above the vibrations, and the polarisability is by Clausius and Mossotti's relation. A single permittivity is a mean over directions, and the single index and the reflectance follow from the mean electronic permittivity. The principal indices are listed lowest first, and the birefringence is their spread.", "Tensors have x along a and y in the plane of a and b, and a Born tensor is that of the atom at its site's listed position, with a row for each direction of the field. An element's sites are numbered in the structure's order.", "The structure's stability wasn't tested in HSE06.", "The values leave out spin–orbit coupling.", "The remaining notes are on the crystal's structure and ground state.", "r²SCAN puts Cu's and Ag's filled d levels too high, so such a compound's gap is typically 0.6 to 1.1 eV too narrow, and can close."], "caution": "Some of these results are doubtful; see the notes after them.", "values": {"electronic_permittivity": 7.77, "refractive_index": 2.79, "principal_refractive_indices": [2.618, 2.814, 2.923], "birefringence": 0.305, "reflectance_below_the_gap": 0.223, "electronic_polarisability_Å3_per_formula_unit": 22.2, "electronic_permittivity_tensor": [[7.92, 0, 0], [0, 6.85, 0], [0, 0, 8.54]], "born_charges_e": [{"site": "Cu1", "mean": 0.71, "tensor": [[0.7, -0.05, 0.11], [0.08, 0.65, 0], [0.01, 0.04, 0.79]]}, {"site": "Cu2", "mean": 0.62, "tensor": [[0.64, 0.09, 0.06], [-0.06, 0.71, -0.2], [0.14, -0.23, 0.52]]}, {"site": "Cu3", "mean": 0.68, "tensor": [[0.71, -0.02, -0.11], [-0.08, 0.65, -0.22], [-0.18, -0.19, 0.69]]}, {"site": "Sb", "mean": 2.76, "tensor": [[2.74, 0.45, 0.12], [0.44, 1.89, 0.24], [0.28, 0.18, 3.64]]}, {"site": "S1", "mean": -1.74, "tensor": [[-1.69, -0.24, -0.63], [0.03, -1.21, -0.02], [-0.82, -0.49, -2.31]]}, {"site": "S2", "mean": -1.52, "tensor": [[-1.36, -0.49, 0.55], [-0.16, -1.07, 0.08], [0.77, 0.4, -2.12]]}, {"site": "S3", "mean": -1.53, "tensor": [[-1.75, -0.77, -0.12], [-0.49, -1.62, -0.02], [0.04, 0.08, -1.21]]}]}, "structure": {"cell": {"a": 6.503, "b": 8.031, "c": 10.268}, "sites": [["Cu", "4a", 0.0141, 0.0757, 0.0368], ["Cu", "4a", 0.0578, 0.6692, 0.0935], ["Cu", "4a", 0.1315, 0.8685, 0.4141], ["Sb", "4a", 0.1142, 0.7267, 0.7636], ["S", "4a", 0.1, 0.3164, 0.9263], ["S", "4a", 0.0988, 0.3379, 0.5553], ["S", "4a", 0.123, 0.0498, 0.2472]], "relaxed_in": "r²SCAN", "starting_structure": "a calculated one from the Materials Project"}, "ground_state": {"method": "r²SCAN", "program": "dft", "energy_above_hull_meV_per_atom": 39, "magnetic_order": "none"}, "notes_on_the_results": {"notes": ["Where the gap without exact exchange is narrow or closed, as it is here, HSE06's electronic permittivity can be far off."]}, "run_times": {"this_property": ["HSE06 single point (28 atoms, 24 k-points): 98 s on 16 vCPUs (Intel Xeon).", "HSE06 DFPT permittivity and Born charges with their ground state (28 atoms, 24 k-points, further k-points of its own for the field's response): 3.5 min on 32 vCPUs (AMD EPYC).", "Together these used 2.3 vCPU-hours."]}}